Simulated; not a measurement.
{"formula": "BaHfS3", "space_group": "Pm-3m", "property": "band gap", "method": {"name": "HSE06, without phonons or spin–orbit coupling, but for the values that name the coupling", "program": "dft", "known_error": "In our tests on 150 semiconductors to which it gave 1 to 4 eV, HSE06 missed the measured gap by 0.3 eV on average, and was up to about 1 eV too narrow in ionic ones."}, "notes": ["The change that spin–orbit coupling makes to the gap is from HSE06 made self-consistent with it.", "In our tests on 16 gaps under 4 eV, HSE06 with the coupling was 0.2 eV narrower than measured on average, and it can be 1 eV narrower in an ionic crystal."], "caution": "The crystal's structure or ground state is in some doubt; see the notes after the results.", "values": {"band_gap_eV": 1.44, "gap_type": "indirect", "valence_top_at": "R", "conduction_bottom_at": "Γ", "least_direct_gap_eV": 1.87, "least_direct_gap_at": "Γ", "band_gap_with_spin_orbit_eV": 1.36, "least_direct_gap_with_spin_orbit_eV": 1.71}, "structure": {"cell": {"a": 4.976}, "sites": [["Ba", "1a", 0, 0, 0], ["Hf", "1b", 0.5, 0.5, 0.5], ["S", "3c", 0, 0.5, 0.5]], "relaxed_in": "r²SCAN+rVV10", "starting_structure": "a calculated one from the Alexandria database"}, "ground_state": {"method": "r²SCAN+rVV10", "program": "dft", "energy_above_hull_meV_per_atom": 29, "band_gap_eV": 0.98, "band_gap_with_spin_orbit_eV": 0.89, "magnetic_order": "none"}, "notes_on_the_results": {"notes": ["The remaining notes are on the crystal's structure and ground state.", "The crystal lies 29 meV per atom above another structure of this formula, one from the Materials Project in space group Pnma."]}, "run_times": {"this_property": ["HSE06 single point, 2 runs (5 atoms): 6 s (32 k-points) and 8 s (128 k-points) on 16 vCPUs (AMD EPYC).", "HSE06+SOC single point (5 atoms, 32 k-points): 11 s on 16 vCPUs (Intel Xeon).", "Together these used 6.7 vCPU-minutes."]}}